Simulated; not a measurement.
{"formula": "La2EuS4", "space_group": "I-42d", "property": "Bader charges", "method": {"name": "r²SCAN, with Bader's analysis of the density", "program": "our DFT code", "known_error": "In our tests on over 100 crystals, our DFT code's and VASP's mean charges of an element differed by 0.01 e in the median, and by about 0.3 e at most, in perchlorates, where our DFT code's match a calculation with all the electrons."}, "notes": ["A Bader charge is not an oxidation state: in a salt it's usually smaller, and in an alloy it also counts how the atoms share the space.", "Our own script averages the atoms' charges, and gives any maximum of the density on a bond between two like atoms of a non-metal or metalloid to those atoms.", "The remaining notes are on the crystal's structure and ground state.", "r²SCAN can make the volume of a compound of divalent Eu 5% too small.", "r²SCAN puts europium's filled 4f states too high, so the real gap may be much wider than r²SCAN's.", "r²SCAN can choose the wrong magnetic order, or give one to a crystal that really has none."], "caution": "The crystal's structure or ground state is in some doubt; see the notes after the results.", "values": {"mean_charges_e": {"La": 1.89, "Eu": 1.51, "S": -1.32}, "mean_basin_volumes_Å3": {"La": 20.5, "Eu": 19.0, "S": 26.9}}, "structure": {"cell": {"a": 8.772, "c": 8.726}, "sites": [["La", "8d", 0.3705, 0.25, 0.125], ["Eu", "4a", 0, 0, 0], ["S", "16e", 0.0737, 0.1763, 0.304]], "relaxed_in": "r²SCAN", "starting_structure": "a calculated one from the Alexandria database"}, "ground_state": {"method": "r²SCAN", "program": "our DFT code", "energy_above_hull_meV_per_atom": 0, "magnetic_order": "ferromagnetic", "kind_of_order_is_decided_in_this_method": false}, "notes_on_the_results": {"notes": ["The remaining notes are on the crystal's structure and ground state.", "Learned potentials relaxed some other structures of this formula and put them higher, and DFT didn't calculate them, so one may still be lower.", "The magnetic order is undecided, since the lowest states are too close to rank with confidence.", "The gap depends on the order: in r²SCAN and on the same k-points, another state, with opposed spins and no net moment, has a gap that is 0.10 eV wider."]}, "run_times": {"this_property": ["Our DFT code, r²SCAN single point with Bader charges (14 atoms, 6×6×6 k-mesh, spin-polarised): 24 s on 16 vCPUs (AMD EPYC)."]}}